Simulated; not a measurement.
{"material": "amorphous SiO₂/largely crystalline HfO₂ with an oxide layer of 75% Ge and 25% Ta", "family": "dipole layers between amorphous silica and largely crystalline hafnia", "design": {"dopant": "Ta", "codopant": "Ge", "share": 75}, "added_cations_1e14_per_cm2": {"Ge": 5.44, "Ta": 1.81}, "method": "Learned potentials made this structure. NEP89 quenched the two films, and PET-MAD relaxed them, and then, with every mass set to 25 u, melted the middle of the stack at 5000 K, held it at 3200 K for 4.5 ps, cooled it to 1400 K in 9 ps and then to 100 K, and relaxed it. r²SCAN at 500 eV (PAW, Γ point, dipole correction) then relaxed it for up to 12 steps, towards 0.12 eV/Å. Atoms tagged 0 stayed where the potentials put them, and those tagged 2 moved as one body. The undoped stacks' and crystalline oxides' values were calculated beforehand in the DFT code, with the same PAW files. A threshold shift is the vacuum step of a blank, which is the same stack with a layer of HfO₂, less this stack's.", "check_against_measurements": "This method missed its check: for six elements, differences between mean shifts were 0.32 V off, where 0.25 was allowed and predicting no change gives 0.44. That supports a large change's direction, and not its size. The other quantities are unchecked. No measured shift was compared for Ge.", "limits": "There is no silicon channel, gate metal or fixed charge, and the layer was put at the interface by hand. The potentials have no explicit long-range electrostatics. PET-MAD's energies favour large dipoles more than r²SCAN's do, so it probably exaggerates differences between layers. The slab's free faces can set its gap. The melt's height is fixed by an assumed volume for each oxide, which the added thickness mostly repeats.", "note": "This is one small glass. Its step scatters from glass to glass by 0.6 to 1.2 V, depending on the layer, so only the mean of many is a prediction. A state's shares are as the DFT code divides it among the atoms, and another division would give other shares.", "zero_of_the_shifts": "The blank only adds HfO₂ to HfO₂, which should shift nothing, yet its vacuum step lies 0.26 ± 0.05 V from that of the stack with no layer, for an unknown cause. So the zero of these shifts is unsure by about that much, and those from the blank were mostly more negative than the measured ones. This layer's mean shift is negative from the blank and positive from the stack with no layer, so the calculation doesn't show which way it moves a threshold.", "threshold_shift_of_all_cells_V": {"mean": -0.209, "standard_error": 0.072, "cells": 126, "mean_from_the_stack_with_no_layer": 0.06}, "r2SCAN": {"vacuum_step_hafnia_less_silica_eV": -1.689, "slab_gap_eV": 4.012, "highest_filled_state_shares": {"Si": 0.0, "O": 0.95, "Hf": 0.04, "Ge": 0.0, "Ta": 0.0}, "lowest_empty_state_shares": {"Si": 0.02, "O": 0.58, "Hf": 0.07, "Ge": 0.27, "Ta": 0.06}, "threshold_shift_V": -0.106, "largest_force_left_eV_per_angstrom": 0.047, "dopants": {"Ge": {"effective_coordination_number": 3.98, "oxygen_bond_angstrom": 1.744, "share_of_its_oxygens_on_Si": 0.42, "share_of_its_oxygens_on_Hf": 0.32}, "Ta": {"effective_coordination_number": 4.58, "oxygen_bond_angstrom": 1.901, "share_of_its_oxygens_on_Si": 0.1, "share_of_its_oxygens_on_Hf": 0.8}}, "Si_O_Si_bridges": 44, "oxygens_on_one_Si": 9, "O_O_bonds": 0}, "structure_from_the_learned_potentials": {"cell_angstrom": [10.5, 10.5, 29.0], "elements": "Si O O Si O O Si O O O O O O O O O O O Si Si O Si O O O O Si Si O O Si O O Si Si O Si O Si Si O O O O Si Si O O O O O O O Si Si O O O Si Si Si O O Si O O O Si O O O Si O O O O Hf O O O O Hf O O O O Hf O O O O O O Hf O Hf O O Hf O O O O Hf Hf Hf Hf Hf O Hf Hf Hf Hf O Hf Hf Hf O Hf O O O O Hf O Hf O O O O O O O O O O Hf O O Hf O Hf O O Ge O Ge Ta O O O O O Ge O O Ge O Ge O O O O O O O O Ge Ta", "tags": "0010011010001101100100001001101110110010011110000110110111001001011101011112112111121122221212222122122211212111212211221112211122121222112221121111111111111111111111111", "positions_angstrom": [[9.808, 4.388, 5.897], [6.827, 3.411, 7.69], [9.241, 6.191, 11.837], [0.954, 9.727, 6.344], [6.502, 7.398, 5.348], [5.06, 6.605, 9.614], [3.037, 4.536, 9.111], [2.878, 5.903, 8.252], [8.658, 7.522, 9.681], [0.759, 0.532, 5.358], [5.803, 4.938, 5.9], [9.678, 7.114, 7.352], [5.668, 5.571, 12.092], [1.82, 2.008, 11.149], [9.866, 4.404, 7.511], [3.324, 8.44, 9.225], [9.573, 1.733, 11.729], [4.779, 7.23, 7.185], [6.358, 0.833, 6.332], [9.616, 0.386, 10.829], [8.28, 4.0, 5.502], [10.03, 7.358, 5.789], [0.396, 3.266, 5.404], [7.738, 0.859, 7.231], [6.127, 3.9, 10.314], [0.888, 8.255, 5.663], [6.811, 3.658, 6.094], [9.901, 6.867, 10.53], [4.372, 1.693, 11.547], [4.859, 0.7, 7.048], [0.09, 4.394, 8.952], [3.927, 7.554, 11.675], [6.782, 0.892, 11.91], [3.263, 0.778, 7.482], [5.787, 3.144, 8.936], [3.407, 4.997, 10.651], [3.914, 7.117, 8.528], [10.159, 9.804, 7.366], [5.557, 0.836, 10.827], [6.037, 6.415, 6.543], [4.265, 3.652, 8.509], [2.774, 10.279, 15.783], [5.861, 1.574, 9.413], [1.609, 3.795, 8.944], [4.531, 6.134, 11.077], [0.844, 1.93, 6.209], [7.196, 6.24, 7.702], [6.655, 10.052, 5.351], [10.175, 5.834, 5.222], [2.868, 3.972, 12.921], [0.222, 5.884, 9.565], [2.39, 1.992, 6.772], [0.53, 7.891, 11.138], [2.05, 0.611, 10.349], [7.415, 8.677, 5.745], [9.269, 9.712, 11.925], [9.67, 3.579, 9.99], [3.026, 0.863, 9.082], [9.21, 0.554, 7.878], [8.287, 7.394, 8.12], [9.453, 3.341, 11.579], [6.299, 2.237, 5.487], [8.869, 8.301, 5.101], [3.816, 8.892, 10.731], [10.222, 1.77, 7.408], [7.975, 3.812, 12.018], [5.184, 9.768, 10.62], [6.413, 4.122, 11.9], [7.6, 8.695, 7.388], [8.751, 0.441, 9.452], [2.43, 9.941, 7.012], [9.893, 5.632, 13.3], [6.294, 0.443, 20.159], [2.141, 3.375, 15.808], [6.329, 5.496, 20.228], [6.249, 9.016, 23.888], [4.415, 6.787, 16.166], [7.711, 8.32, 18.692], [2.751, 9.018, 23.89], [9.743, 5.326, 20.212], [3.608, 5.584, 14.88], [9.593, 4.042, 18.616], [6.967, 3.836, 16.14], [4.496, 6.613, 21.885], [0.395, 1.134, 15.583], [4.508, 2.992, 19.191], [4.494, 2.615, 23.462], [9.747, 6.577, 23.847], [0.998, 9.337, 22.076], [2.748, 3.763, 23.899], [0.597, 5.67, 17.884], [6.245, 1.322, 23.832], [8.178, 5.462, 18.045], [2.748, 10.452, 22.356], [0.99, 1.367, 21.877], [6.25, 10.453, 22.36], [4.494, 1.362, 21.876], [9.62, 3.324, 16.571], [9.749, 10.457, 22.362], [9.749, 9.02, 23.894], [9.116, 6.876, 16.227], [4.499, 9.335, 22.071], [7.998, 1.366, 21.88], [4.499, 7.869, 23.466], [1.086, 6.561, 19.725], [8.086, 1.389, 19.744], [0.995, 2.615, 23.467], [0.536, 6.797, 16.173], [6.242, 3.764, 23.889], [7.736, 2.083, 16.55], [9.462, 9.283, 18.398], [8.06, 6.674, 19.67], [8.001, 7.869, 23.467], [9.945, 7.783, 19.698], [6.246, 5.203, 22.366], [2.746, 5.204, 22.372], [4.535, 4.923, 19.534], [7.797, 2.943, 18.562], [0.998, 7.871, 23.472], [9.746, 1.324, 23.837], [0.798, 5.395, 14.552], [8.539, 0.559, 17.895], [8.631, 5.228, 14.258], [9.748, 5.207, 22.373], [8.001, 6.615, 21.884], [0.85, 1.342, 19.766], [9.673, 0.054, 20.202], [5.11, 8.774, 16.159], [7.998, 4.089, 22.079], [8.002, 9.338, 22.074], [2.263, 8.018, 19.202], [2.748, 6.576, 23.843], [5.994, 1.128, 16.976], [2.744, 1.322, 23.827], [0.997, 4.09, 22.084], [6.251, 6.573, 23.837], [2.22, 9.217, 17.666], [2.692, 0.556, 20.268], [4.493, 4.086, 22.074], [7.996, 2.617, 23.466], [9.745, 3.766, 23.899], [4.494, 1.11, 19.602], [6.312, 6.524, 15.532], [0.994, 6.618, 21.889], [1.614, 0.35, 14.592], [0.557, 0.116, 10.102], [2.341, 4.51, 14.479], [7.776, 5.54, 15.929], [0.281, 8.646, 16.962], [0.843, 0.01, 18.332], [5.809, 3.195, 13.115], [5.227, 0.647, 14.357], [2.716, 9.943, 11.279], [2.994, 2.347, 12.366], [2.673, 5.268, 20.229], [1.055, 9.579, 13.607], [10.466, 8.632, 12.634], [10.425, 4.167, 12.596], [0.735, 2.608, 16.481], [9.762, 2.619, 20.08], [4.512, 5.848, 17.852], [2.623, 1.482, 13.807], [2.512, 7.583, 16.405], [7.786, 1.533, 14.623], [1.002, 2.746, 18.234], [10.24, 7.311, 13.782], [3.886, 0.004, 17.979], [6.482, 1.595, 13.5], [4.754, 0.04, 16.093]]}, "structure_after_r2SCAN": {"cell_angstrom": [10.5, 10.5, 29.0], "elements": "Si O O Si O O Si O O O O O O O O O O O Si Si O Si O O O O Si Si O O Si O O Si Si O Si O Si Si O O O O Si Si O O O O O O O Si Si O O O Si Si Si O O Si O O O Si O O O Si O O O O Hf O O O O Hf O O O O Hf O O O O O O Hf O Hf O O Hf O O O O Hf Hf Hf Hf Hf O Hf Hf Hf Hf O Hf Hf Hf O Hf O O O O Hf O Hf O O O O O O O O O O Hf O O Hf O Hf O O Ge O Ge Ta O O O O O Ge O O Ge O Ge O O O O O O O O Ge Ta", "tags": "0010011010001101100100001001101110110010011110000110110111001001011101011112112111121122221212222122122211212111212211221112211122121222112221121111111111111111111111111", "positions_angstrom": [[9.808, 4.388, 5.897], [6.827, 3.411, 7.69], [9.331, 6.252, 11.839], [0.954, 9.727, 6.344], [6.502, 7.398, 5.348], [5.064, 6.616, 9.607], [3.039, 4.538, 9.107], [2.878, 5.903, 8.252], [8.677, 7.532, 9.676], [0.759, 0.532, 5.358], [5.803, 4.938, 5.9], [9.678, 7.114, 7.352], [5.692, 5.616, 12.067], [1.863, 2.073, 11.132], [9.866, 4.404, 7.511], [3.33, 8.45, 9.216], [9.593, 1.782, 11.739], [4.779, 7.23, 7.185], [6.358, 0.833, 6.332], [9.632, 0.44, 10.829], [8.28, 4.0, 5.502], [10.03, 7.358, 5.789], [0.396, 3.266, 5.404], [7.738, 0.859, 7.231], [6.158, 3.931, 10.292], [0.888, 8.255, 5.663], [6.811, 3.658, 6.094], [9.95, 6.916, 10.511], [4.408, 1.734, 11.513], [4.859, 0.7, 7.048], [0.102, 4.421, 8.945], [3.925, 7.581, 11.659], [6.817, 0.918, 11.879], [3.263, 0.778, 7.482], [5.792, 3.156, 8.933], [3.42, 5.012, 10.642], [3.914, 7.117, 8.528], [10.159, 9.804, 7.366], [5.58, 0.854, 10.81], [6.037, 6.415, 6.543], [4.265, 3.652, 8.509], [2.825, 10.424, 15.735], [5.879, 1.587, 9.395], [1.612, 3.803, 8.934], [4.535, 6.161, 11.073], [0.844, 1.93, 6.209], [7.196, 6.24, 7.702], [6.655, 10.052, 5.351], [10.175, 5.834, 5.222], [2.962, 4.057, 12.907], [0.254, 5.915, 9.55], [2.39, 1.992, 6.772], [0.576, 7.964, 11.089], [2.072, 0.661, 10.351], [7.415, 8.677, 5.745], [9.314, 9.761, 11.928], [9.686, 3.619, 9.994], [3.046, 0.878, 9.08], [9.21, 0.554, 7.878], [8.287, 7.394, 8.12], [9.48, 3.392, 11.584], [6.299, 2.237, 5.487], [8.869, 8.301, 5.101], [3.816, 8.921, 10.716], [10.222, 1.77, 7.408], [8.008, 3.89, 12.007], [5.19, 9.789, 10.611], [6.442, 4.173, 11.872], [7.6, 8.695, 7.388], [8.762, 0.467, 9.457], [2.43, 9.941, 7.012], [9.991, 5.688, 13.29], [6.346, 0.666, 20.096], [2.258, 3.463, 15.782], [6.383, 5.725, 20.163], [6.301, 9.263, 23.819], [4.476, 6.958, 16.118], [7.752, 8.525, 18.615], [2.803, 9.266, 23.821], [9.789, 5.541, 20.143], [3.672, 5.725, 14.848], [9.649, 4.24, 18.553], [7.025, 4.032, 16.094], [4.548, 6.86, 21.817], [0.439, 1.298, 15.523], [4.569, 3.207, 19.155], [4.546, 2.862, 23.393], [9.799, 6.824, 23.778], [1.049, 9.585, 22.008], [2.799, 4.011, 23.831], [0.659, 5.855, 17.811], [6.297, 1.569, 23.764], [8.23, 5.66, 17.982], [2.8, 10.7, 22.288], [1.042, 1.614, 21.808], [6.301, 10.7, 22.291], [4.545, 1.61, 21.808], [9.689, 3.498, 16.508], [9.801, 10.704, 22.294], [9.801, 9.268, 23.826], [9.175, 7.081, 16.184], [4.55, 9.583, 22.002], [8.05, 1.613, 21.812], [4.551, 8.116, 23.398], [1.139, 6.762, 19.648], [8.143, 1.595, 19.676], [1.047, 2.862, 23.398], [0.594, 6.979, 16.082], [6.294, 4.011, 23.821], [7.778, 2.269, 16.492], [9.512, 9.474, 18.297], [8.107, 6.891, 19.6], [8.052, 8.116, 23.398], [9.998, 7.992, 19.598], [6.298, 5.451, 22.297], [2.798, 5.452, 22.304], [4.588, 5.136, 19.496], [7.855, 3.143, 18.495], [1.05, 8.118, 23.403], [9.798, 1.572, 23.769], [0.871, 5.442, 14.539], [8.592, 0.761, 17.822], [8.715, 5.357, 14.251], [9.8, 5.454, 22.304], [8.053, 6.862, 21.816], [0.902, 1.526, 19.697], [9.718, 0.26, 20.129], [5.161, 8.934, 16.194], [8.05, 4.336, 22.011], [8.054, 9.585, 22.006], [2.334, 8.208, 19.16], [2.8, 6.823, 23.774], [6.028, 1.34, 16.914], [2.795, 1.569, 23.759], [1.049, 4.338, 22.016], [6.303, 6.82, 23.769], [2.274, 9.388, 17.615], [2.746, 0.771, 20.206], [4.545, 4.333, 22.006], [8.048, 2.865, 23.398], [9.797, 4.013, 23.83], [4.547, 1.324, 19.539], [6.368, 6.701, 15.443], [1.046, 6.865, 21.82], [1.647, 0.475, 14.553], [0.573, 0.189, 10.102], [2.442, 4.607, 14.461], [7.831, 5.735, 15.892], [0.352, 8.838, 16.863], [0.897, 0.173, 18.281], [5.833, 3.239, 13.072], [5.282, 0.715, 14.307], [2.722, 9.976, 11.271], [3.053, 2.437, 12.326], [2.723, 5.494, 20.167], [1.106, 9.67, 13.598], [10.548, 8.705, 12.6], [10.472, 4.206, 12.593], [0.797, 2.771, 16.423], [9.824, 2.824, 20.008], [4.594, 6.048, 17.807], [2.682, 1.576, 13.764], [2.568, 7.734, 16.37], [7.831, 1.672, 14.579], [1.07, 2.91, 18.168], [10.39, 7.374, 13.747], [3.911, 0.213, 17.931], [6.526, 1.654, 13.457], [4.798, 0.198, 16.069]]}, "run_times": ["melt and quench of 2 cells with the learned potential PET-MAD, 64 runs (169 atoms): 2,138 to 6,758 s each on 4 vCPUs (AMD EPYC, Intel Xeon).", "r²SCAN relaxation, 127 runs (169 atoms): 109 to 902 s each on 16 vCPUs (AMD EPYC, Intel Xeon).", "HSE06 single point, 4 runs (169 atoms): 449 to 876 s each on 16 vCPUs (AMD EPYC, Intel Xeon)."]}